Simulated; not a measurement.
{"step": "H2* + Cl* → HCl* + H*", "face": "CoSi₂(111)", "about": "Part of a network of reactions for the thermal atomic layer deposition of CoSi2 on itself. The slab was cut from the crystal at rev-vdW-DF2's lattice (a = 5.349 Å), and is 10.7 Å thick, with its lowest 50% of atoms held and Si outermost. In rev-vdW-DF2 it had the lowest surface energy of 18 endings of 9 low-index faces that aren't polar, each in its smallest cell, at chemical potentials midway between those of the film's equilibria with its two neighbouring solids. In rev-vdW-DF2's tests of this slab with Cl, CO and an adatom, a finer k-mesh than the energies' moved an energy of adsorption by up to 0.02 eV (1.6%), a wider cell (where the site was the same) by 0.01 eV (1.2%), and more held layers by 0.09 eV (7.5%), where the percentages are of those energies' mean size.", "method": "Plane-wave PAW DFT in our DFT code. rev-vdW-DF2 made the structures and vibrations, from starts that learned potentials proposed, and r²SCAN+rVV10, optB88-vdW and RPBE are single points on those structures. optB88-vdW is close kin to rev-vdW-DF2, so their agreement shows little, and RPBE has no dispersion, so it binds large fragments too weakly. A star marks what is adsorbed. Each fragment is alone in its cell on a clean face, where a film that grows is crowded and rough. Energies are electronic, with no zero-point energy unless they say so. The slab is Co36Si72, with its lowest 54 atoms held, in a cell of 1.12 nm² by 30 Å, with a dipole correction. Its k-mesh is 2×2 shifted for structures and 3×3 shifted for energies, which are extrapolated from a Gaussian smearing of 0.2 eV. Each energy had a search for lower electronic states. rev-vdW-DF2's also tested for a magnet, and the other methods have spin only where it found one. Wavenumbers are with the slab held still, so by the reduced mass the stretch of a bond to one of its atoms is too low, by up to about half where that atom is much the lighter. Reactants and products are each at their lowest found, and apart, from runs that aren't among those timed here. For a metal complex that any cycle doses, a whole silane, H2, O2, O3 and N2O, that is only among the forms in which it lands from the gas. Atoms count as bonded within 1.22 times the sum of their covalent radii plus 0.1 Å, and hollows of different stacking aren't told apart.", "search": "The learned potential PET-MAD began 18 scans and 40 guesses with the bonds half made, and refined the lowest, which it also tried at 24 other places. Another learned potential climbed from 32 copies of the lowest tops. DFT tried 3 of the lowest paths, and a lower one may exist. Moves between sites and conformers are taken to be faster than the step. One calculator jumped between all these structures, which is the likely cause of any warning on its trajectory's energy.", "known_errors": ["Against 15 barriers of small molecules on Ru, Rh, Ir and NiAl, derived from measurements (three are those of functionals that match molecular beams, one of them RPBE), the mean absolute error was 0.41 eV (46% of the mean size) in rev-vdW-DF2, 0.50 (55%) in r²SCAN+rVV10, 0.35 (39%) in optB88-vdW and 0.16 (18%) in RPBE. On average rev-vdW-DF2 put the 7 from the gas 0.56 eV (77%) too low, the 5 splittings on the surface 0.29 eV (31%) too low and the 3 recombinations 0.28 eV (22%) too high. In rev-vdW-DF2, 29 differences between them of over 0.2 eV (0.87 on average) were 58% off, and 86% had the right sign. So rev-vdW-DF2 missed our pass mark (0.2 eV and 25%, with differences under 50% off and 85% right in sign). RPBE met it. Trends between faces are barely tested. No measured case had a halogen, a precursor or a large ligand, or was on Mo or a silicide.", "A random 162 steps were searched again on PET-MAD alone, about three times as hard and from another seed. In rev-vdW-DF2 its top was over 0.1 eV lower (about 14% of a typical barrier) in 24, and that much higher in 11. Only 10 of the lower ones were converged saddles that lead to the products, and those were at most 0.5 eV lower.", "As a test of the program alone, VASP made r²SCAN+rVV10 single points on the same structures for 1099 steps of smaller fragments without spin. Its barriers differed from our DFT code's by a mean 0.004 eV (0.6% of their mean size), and by at most 0.03."], "outcome": "The top is a saddle that was converged on DFT's forces, with a negative curvature along its mode. DFT relaxations from its two sides gave the structures before and after it. Those could stop at 0.05 eV/Å, so either may be a shelf and no true minimum.", "top_above_the_reactants_eV": {"rev-vdW-DF2": 1.11, "r²SCAN+rVV10": 1.16, "optB88-vdW": 1.15, "RPBE": 1.15, "range": "0.05 eV, 4% of their mean size (0.05 eV without RPBE)"}, "reaction_energy_eV": {"rev-vdW-DF2": 0.42, "r²SCAN+rVV10": 0.42, "optB88-vdW": 0.46, "RPBE": 0.26, "range": "0.20 eV, 51% of their mean size (0.04 eV without RPBE)", "signs": "agree"}, "rates": {"about": "By transition-state theory, at kT/h over the highest in free energy of the top and the two sides, with no tunnelling, diffusion or count of equivalent paths. Where two fragments meet, a constant is per site, and is to be multiplied by both coverages. The adsorbate's atoms vibrate harmonically on a rigid slab, with imaginary modes and those under 50 cm⁻¹ raised to that, which understates the entropy of what is loosely bound.", "°C": [200, 300, 400], "forward": {"rev-vdW-DF2_zero_point_change_to_the_top_eV": -0.01, "rev-vdW-DF2_prefactor_over_the_top_at_300_°C_per_s": "1.3e+10", "log10_rate_constant_per_s": {"rev-vdW-DF2": [-1.5, 0.4, 1.7], "r²SCAN+rVV10": [-2.0, 0.0, 1.4], "optB88-vdW": [-1.8, 0.1, 1.5], "RPBE": [-1.9, 0.1, 1.4], "range": [0.5, 0.4, 0.3], "range_without_RPBE": [0.5, 0.4, 0.3]}}, "backward": {"rev-vdW-DF2_zero_point_change_to_the_top_eV": -0.06, "rev-vdW-DF2_prefactor_over_the_top_at_300_°C_per_s": "5.9e+11", "log10_rate_constant_per_s": {"rev-vdW-DF2": [5.0, 6.2, 7.0], "r²SCAN+rVV10": [4.5, 5.8, 6.7], "optB88-vdW": [5.1, 6.2, 7.1], "RPBE": [2.9, 4.5, 5.5], "range": [2.2, 1.7, 1.6], "range_without_RPBE": [0.6, 0.4, 0.4]}}}, "in_rev-vdW-DF2": {"apart": {"H2*": "no bond to the slab", "Cl*": "Cl to 1 Co and 1 Si", "HCl*": "no bond to the slab", "H*": "H to 1 Co and 1 Si"}, "along_the_path": {"before": {"eV_against_the_top_on_the_structures_mesh": -1.08, "parting_H1–H2_Å": 0.75, "forming_H1–Cl3_Å": 3.58, "bonded": "Cl to 1 Si"}, "top": {"eV_against_the_top_on_the_structures_mesh": 0.0, "parting_H1–H2_Å": 1.06, "forming_H1–Cl3_Å": 1.54, "bonded": "H to 1 Si; Cl to 1 Si"}, "after": {"eV_against_the_top_on_the_structures_mesh": -0.3, "parting_H1–H2_Å": 1.85, "forming_H1–Cl3_Å": 1.3, "bonded": "H to 1 Si"}}, "at_the_top": {"bonds_to_the_slab_Å": {"H2–Si(s)": [1.65], "Cl3–Si(s)": [2.48]}, "own_bonds_Å": {"H1–Cl3": 1.54}, "bader_charge_e": -0.62, "bader_charges_e": {"H1": 0.3, "H2": -0.47, "Cl3": -0.45}, "work_function_eV": {"clean": 5.15, "with_it": 5.09}, "largest_move_of_a_slab_atom_Å": 0.16, "wavenumbers_cm-1": "720i 54 116 221 387 797 869 1084 1566", "structure_Å": "H1 0.00 0.00 1.92; H2 1.01 -0.02 1.60; Cl3 -1.48 0.02 2.34; Si(s) 1.43 -0.04 0.01; Si(s) -2.29 -0.04 -0.01"}}, "run_times": ["a search for a fragment's poses with the learned potential PET-MAD (110 atoms): 230 s on 16 vCPUs (AMD EPYC).", "a search for a step's saddles with the learned potential PET-MAD (111 atoms): 1,636 s on 16 vCPUs (AMD EPYC).", "rev-vdW-DF2 search for a saddle and its ends in our DFT code, with the learned potential PET-MAD choosing the steps, 2 runs (111 atoms): 740 to 851 s each on 16 vCPUs (AMD EPYC).", "rev-vdW-DF2 relaxation of a slab in our DFT code (108 atoms): 32 s on 16 vCPUs (AMD EPYC).", "rev-vdW-DF2 single point on a slab in our DFT code, with a search for lower electronic states, 3 runs (108 to 111 atoms): 27 to 505 s each on 16 vCPUs (AMD EPYC).", "r²SCAN+rVV10 single point on a slab in our DFT code, with a search for lower electronic states, 2 runs (108 to 111 atoms): 159 to 235 s each on 16 vCPUs (AMD EPYC).", "optB88-vdW single point on a slab in our DFT code, with a search for lower electronic states, 2 runs (108 to 111 atoms): 43 to 81 s each on 16 vCPUs (AMD EPYC).", "RPBE single point on a slab in our DFT code, with a search for lower electronic states, 2 runs (108 to 111 atoms): 38 to 64 s each on 16 vCPUs (AMD EPYC).", "searches for saddles and their ends with a learned potential, and not DFT (111 atoms): 6 s on one shared H100.", "rev-vdW-DF2 force constants of an adsorbate by finite differences in our DFT code (111 atoms): 391 s on 16 vCPUs (AMD EPYC)."]}